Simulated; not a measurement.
{"formula": "SrPtTe", "space_group": "P6_3/mmc", "property": "Bader charges", "method": {"name": "r²SCAN+rVV10, with Bader's analysis of the density", "program": "our DFT code", "known_error": "In our tests on over 100 crystals, our DFT code's and VASP's mean charges of an element differed by 0.01 e in the median, and by about 0.3 e at most, in perchlorates, where our DFT code's match a calculation with all the electrons."}, "notes": ["A Bader charge is not an oxidation state: in a salt it's usually smaller, and in an alloy it also counts how the atoms share the space.", "Our own script averages the atoms' charges, and gives any maximum of the density on a bond between two like atoms of a non-metal or metalloid to those atoms.", "Electrons between the atoms, as in an electride, count as an atom's unless the density has a maximum there.", "The values leave out spin–orbit coupling."], "values": {"mean_charges_e": {"Sr": 1.46, "Pt": -1.02, "Te": -0.44}, "mean_basin_volumes_Å3": {"Sr": 18.7, "Pt": 28.8, "Te": 30.7}}, "structure": {"cell": {"a": 4.586, "c": 8.585}, "sites": [["Sr", "2a", 0, 0, 0], ["Pt", "2c", "1/3", "2/3", 0.25], ["Te", "2d", "1/3", "2/3", 0.75]], "relaxed_in": "r²SCAN+rVV10", "starting_structure": "a calculated one from the Alexandria database"}, "ground_state": {"method": "r²SCAN+rVV10", "program": "our DFT code", "energy_above_hull_meV_per_atom": 140, "magnetic_order": "none"}, "run_times": {"this_property": ["Our DFT code, r²SCAN+rVV10 single point with Bader charges (6 atoms, 726 k-points): 23 s on 4 vCPUs (Intel Xeon)."]}}